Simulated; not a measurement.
{"formula": "HfZrGa6", "space_group": "P4/mmm", "property": "orbital make-up of the electronic states", "method": {"name": "r²SCAN, with Löwdin's projections of the states", "program": "our DFT code", "known_error": "In our tests on 61 crystals, our DFT code and VASP agreed within 0.05 eV on a centre and 1 point on a share nine times in ten, but another choice of orbitals often changes a share by 10 to 60% of itself, and typically moves a centre by 0.1 eV, or by 0.3 for an early metal's d and 0.7 for a metal's p."}, "notes": ["Our DFT code projects the states on free atoms' orbitals, made orthogonal by Löwdin's method, and our own script averages over energy, so counts and shares are approximate.", "A shell's centre is the mean energy of the middle 80% of its filled states, over all its element's atoms, and its marks are the means around their 10% and 90% points. Its count includes its share of the bonds, so a formally empty shell has one too.", "Energies are from the Fermi level, and states are counted down to −17 eV. A shell may have gaps between its marks, so its centre is a mean and needn't be a level. Weight in a distant band can pull a mark far out, and the centre too.", "Densities of states are of both spins, and are converged to about 5%, except beside narrow peaks and in dips. Those at the Fermi level are averaged over about 0.1 eV, so beside a steep edge they take in its tail.", "The rest of the states lies in shells that aren't named, such as most elements' outer s, or in no orbital, as between the atoms. Most metals' empty p shells aren't projected on, so their neighbours' counts and shares take in part of that weight.", "These states are calculated without spin–orbit coupling, which would split Hf 5d."], "values": {"filled_shells": {"Hf 5d": {"electrons_per_atom": 3.3, "centre_eV": -3.25, "lower_mark_eV": -7.3, "upper_mark_eV": -0.8}, "Zr 4d": {"electrons_per_atom": 3.3, "centre_eV": -3.01, "lower_mark_eV": -6.9, "upper_mark_eV": -0.8}, "Ga 4s": {"electrons_per_atom": 1.1, "centre_eV": -6.87, "lower_mark_eV": -10.6, "upper_mark_eV": -2.0}, "Ga 4p": {"electrons_per_atom": 2.0, "centre_eV": -4.37, "lower_mark_eV": -9.2, "upper_mark_eV": -1.3}}, "states_at_the_fermi_level_per_eV_per_atom": 0.4, "mean_states_per_eV_per_atom_in_ranges_from_the_fermi_level": {"−1.5 to 0 eV": 0.29, "−0.3 to 0 eV": 0.34, "0 to 0.3 eV": 0.46, "0 to 1.5 eV": 0.49}, "shares_at_the_fermi_level_percent": {"Ga 4p": 40, "Ga 4s": 21, "Zr 4d": 18, "Hf 5d": 16, "the rest": 5}, "states_at_the_fermi_level_per_eV_per_atom_of_its_element": {"Hf 5d": 0.5, "Zr 4d": 0.58, "Ga 4s": 0.11, "Ga 4p": 0.21}}, "structure": {"cell": {"a": 4.067, "c": 8.217}, "sites": [["Hf", "1a", 0, 0, 0], ["Zr", "1b", 0, 0, 0.5], ["Ga", "1c", 0.5, 0.5, 0], ["Ga", "1d", 0.5, 0.5, 0.5], ["Ga", "4i", 0, 0.5, 0.2478]], "relaxed_in": "r²SCAN", "starting_structure": "a calculated one from the Alexandria database"}, "ground_state": {"method": "r²SCAN", "program": "our DFT code", "energy_above_hull_meV_per_atom": 47, "magnetic_order": "none"}, "notes_on_the_results": {"notes": ["Within 1.5 eV of the Fermi level the density of states, per eV and atom and averaged over about 0.1 eV, is highest (0.64) at +1.20 eV. Within 1.5 eV of the Fermi level it is lowest (0.23) at −0.40 eV."]}, "run_times": {"this_property": ["Our DFT code, r²SCAN single point with density of states (8 atoms, 405 k-points, 2,048-point k-mesh for the density of states): 13 s on 16 vCPUs (AMD EPYC)."]}}